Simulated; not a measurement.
{"formula": "C12H10Cl2N2Zn", "space_group": "P-1", "property": "spin–orbit splittings at the band edges", "method": {"name": "r²SCAN with spin–orbit coupling", "program": "dft", "known_error": "In our tests on 11 semiconductors with no atom heavier than tellurium, r²SCAN's split-off energies were typically 5% under the measured ones (in Carrier and Wei, arXiv:cond-mat/0403409), while its gaps are usually too narrow, and its spin splittings have had only one test against measurement (Sakano et al., arXiv:1205.3005)."}, "notes": ["The bands, and so the gap, were made self-consistent with spin–orbit coupling, with no atom moved.", "The crystal has an inversion, which with time reversal keeps every level twofold, so no band's spins are split.", "Coordinates of k are in the reciprocal axes of the conventional cell.", "The remaining notes are on the crystal's structure and ground state.", "The gap in r²SCAN+rVV10 is typically 20 to 30% too narrow, by our tests."], "caution": "The crystal's structure or ground state is in some doubt; see the notes after the results.", "values": {"r²SCAN_gap_without_the_coupling_eV": 2.49, "r²SCAN_gap_with_the_coupling_eV": 2.49, "valence_top_at": "zone-boundary point k = (0.5, −0.5, 0)", "conduction_bottom_at": "Γ", "valence_spin_splitting_meV": 0, "valence_spin_splitting_coefficient_α_eV_Å": 0, "conduction_spin_splitting_meV": 0, "conduction_spin_splitting_coefficient_α_eV_Å": 0}, "structure": {"cell": {"a": 4.937, "b": 8.301, "c": 14.552, "alpha": 77.52, "beta": 93.57, "gamma": 92.7}, "sites": [["N", "2i", 0.1847, 0.3165, 0.3292], ["N", "2i", 0.1882, 0.6608, 0.1584], ["H", "2i", -0.1184, 0.2173, 0.7369], ["H", "2i", 0.1355, 0.4633, 0.424], ["H", "2i", 0.1119, 0.2792, 0.0588], ["H", "2i", 0.1344, 0.0484, 0.6756], ["H", "2i", 0.2166, 0.1518, 0.2432], ["H", "2i", 0.2423, 0.5578, 0.0442], ["H", "2i", 0.2232, 0.7151, 0.4915], ["H", "2i", 0.2386, 0.0428, 0.8298], ["H", "2i", 0.467, 0.1182, 0.5664], ["H", "2i", 0.4741, 0.096, 0.0783], ["Zn", "2i", 0.422, 0.4944, 0.2498], ["C", "2i", -0.067, 0.6503, 0.5965], ["C", "2i", -0.0596, 0.2261, 0.8087], ["C", "2i", 0.0686, 0.2618, 0.9876], ["C", "2i", 0.0806, 0.9347, 0.6528], ["C", "2i", 0.1135, 0.1746, 0.3027], ["C", "2i", 0.1279, 0.6463, 0.0694], ["C", "2i", 0.1316, 0.7521, 0.5492], ["C", "2i", 0.1386, 0.1294, 0.8612], ["C", "2i", 0.213, 0.1488, 0.9528], ["C", "2i", 0.2144, 0.8977, 0.5782], ["C", "2i", 0.4277, 0.0106, 0.5358], ["C", "2i", 0.4286, 0.059, 0.0117], ["Cl", "2i", 0.3662, 0.635, 0.8425], ["Cl", "2i", 0.5973, 0.6394, 0.3541]], "relaxed_in": "r²SCAN+rVV10", "starting_structure": "a measured one from the Crystallography Open Database"}, "ground_state": {"method": "r²SCAN+rVV10", "program": "dft", "energy_above_hull_meV_per_atom": 200, "magnetic_order": "none"}, "notes_on_the_results": {"notes": ["Without the coupling, neither edge is a threefold level that lies clear of the other bands, so no split-off energy is given.", "The remaining notes are on the crystal's structure and ground state.", "The crystal's relaxation moved far from the starting structure.", "Its volume ends 8% smaller and its cell's a ends 7% shorter than in the measured structure from which it began. The calculation leaves out thermal and zero-point expansion."]}, "run_times": {"this_property": ["r²SCAN single point, 2 runs (54 atoms): 11 s (24 k-points) and 23 s (80 k-points) on 16 vCPUs (AMD EPYC).", "r²SCAN single point with band energies, 2 runs (54 atoms, 24 k-points): 16 s (bands at 30 k-points) and 28 s (bands at 107 k-points) on 16 vCPUs (AMD EPYC).", "r²SCAN+SOC single point with band energies (54 atoms, 24 k-points, with a search for the band edges over many further k-points): 27 s on 16 vCPUs (AMD EPYC).", "Together these used 28 vCPU-minutes."]}}